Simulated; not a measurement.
{"fragment": "SiH2F2", "formula": "SiH2F2", "face": "IrSi(011)", "about": "Part of a network of reactions for the thermal atomic layer deposition of IrSi on itself. The slab was cut from the crystal at rev-vdW-DF2's lattice (a = 5.556, b = 3.295, c = 6.265 Å), and is 7.4 Å thick, with its lowest 50% of atoms held and Si outermost. In rev-vdW-DF2 it had the lowest surface energy, by only 1 to 3%, of 38 endings of 9 low-index faces that aren't polar, each in its smallest cell, at chemical potentials midway between those of the film's equilibria with its two neighbouring solids. In rev-vdW-DF2's tests of this slab with Cl, CO and an adatom, a finer k-mesh than the energies' moved an energy of adsorption by up to 0.03 eV (1.6%), and more held layers by 0.07 eV (4.1%), where the percentages are of those energies' mean size.", "method": "Plane-wave PAW DFT. rev-vdW-DF2 made the structures and vibrations, from starts that learned potentials proposed, and r²SCAN+rVV10, optB88-vdW and RPBE are single points on those structures. optB88-vdW is close kin to rev-vdW-DF2, so their agreement shows little, and RPBE has no dispersion, so it binds large fragments too weakly. A star marks what is adsorbed. Each fragment is alone in its cell on a clean face, where a film that grows is crowded and rough. Energies are electronic, with no zero-point energy unless they say so. The slab is Ir48Si48, with its lowest 48 atoms held, in a cell of 1.57 nm² by 25 Å, with a dipole correction. Its k-mesh is 2×2 shifted for structures and 2×2 shifted for energies, which are extrapolated from a Gaussian smearing of 0.2 eV. Each energy had a search for lower electronic states. rev-vdW-DF2's also tested for a magnet, and the other methods have spin only where it found one. Free molecules and solids were relaxed in rev-vdW-DF2 too, in cells and meshes of their own, and each method has one cutoff for them and the slab. Atoms count as bonded within 1.22 times the sum of their covalent radii plus 0.1 Å, and hollows of different stacking aren't told apart. Wavenumbers are with the slab held still, so by the reduced mass the stretch of a bond to one of its atoms is too low, by up to about half where that atom is much the lighter.", "search": "The learned potential PET-MAD relaxed 112 starts, which were made by bringing the free molecule down onto the face, so a form that lies behind a barrier isn't among them. It then tried 64 changes to the lowest. Another learned potential relaxed 144 more starts. DFT relaxed 5 of the proposed structures.", "known_errors": ["Against 9 binding energies of H, O and small molecules on Ru, Rh and Ir, derived from measurements, the mean absolute error was 0.33 eV (29% of the mean size) in rev-vdW-DF2, 0.49 (43%) in r²SCAN+rVV10, 0.33 (29%) in optB88-vdW and 0.29 (25%) in RPBE. In rev-vdW-DF2, all of them were too strong. RPBE's error is mostly that of NH₃ and two alkanes, which it binds too weakly or not at all. In rev-vdW-DF2, 7 differences between them of over 0.2 eV (0.61 on average) were 25% off, and 100% had the right sign. So rev-vdW-DF2 missed our pass mark (0.2 eV and 25%, with differences under 50% off and 85% right in sign). Trends between faces are barely tested. No measured case had a halogen, a precursor or a large ligand, or was on Mo or a compound.", "A random 75 early fragments were searched again, about three times as hard and from another seed. In rev-vdW-DF2 that found a state over 0.1 eV lower (3% of a mean formation energy) in 6 of them, by at most 0.8 eV. The larger ones among them had had about 50 to 65 starts on PET-MAD, where later ones have 112."], "first_starts_that_became_something_else_on_PET-MAD": {"SiHF2* + H*": 1}, "adsorption_energy_eV": {"reaction": "SiH2F2(g) → SiH2F2*", "rev-vdW-DF2": -0.27, "r²SCAN+rVV10": -0.34, "optB88-vdW": -0.33, "RPBE": 0.12, "range": "0.46 eV, 174% of their mean size (0.07 eV without RPBE)", "signs": "differ, but only by RPBE's"}, "formation_energy_eV": {"reaction": "2 HF(g) + SiH4(g) → SiH2F2* + 2 H2(g)", "rev-vdW-DF2": -2.75, "r²SCAN+rVV10": -2.95, "optB88-vdW": -2.91, "RPBE": -2.1, "range": "0.85 eV, 32% of their mean size (0.20 eV without RPBE)", "signs": "agree"}, "desorption": {"about": "Whole, by detailed balance with an ideal gas, assuming that every collision sticks with no barrier, on 15 sites a nm². It may react sooner. The adsorbate's atoms vibrate harmonically on a rigid slab, with imaginary modes and those under 50 cm⁻¹ raised to that, which understates the entropy of what is loosely bound.", "°C": [200, 300, 400], "rev-vdW-DF2_zero_point_change_on_adsorbing_eV": 0.01, "free_energy_of_adsorption_at_10_Pa_eV": {"rev-vdW-DF2": [0.81, 1.03, 1.24], "r²SCAN+rVV10": [0.74, 0.96, 1.17], "optB88-vdW": [0.76, 0.97, 1.18]}, "log10_rate_constant_per_s": {"rev-vdW-DF2": [12.7, 13.0, 13.2], "r²SCAN+rVV10": [11.9, 12.4, 12.6], "optB88-vdW": [12.1, 12.5, 12.8], "range": [0.8, 0.6, 0.6]}, "unbound_at_this_structure_or_too_weakly_bound_for_a_rate_in": ["RPBE"]}, "in_rev-vdW-DF2": {"bonded": "no bond to the slab", "bonds_to_the_slab_Å": "none, and the nearest contact is 3.26 Å", "own_bonds_Å": {"F1–Si2": 1.61, "Si2–H3": 1.48, "Si2–H4": 1.48, "Si2–F5": 1.6}, "bader_charge_e": -0.05, "bader_charges_e": {"F1": -0.86, "Si2": 2.98, "H3": -0.66, "H4": -0.66, "F5": -0.85}, "work_function_eV": {"clean": 4.95, "with_it": 5.21}, "largest_move_of_a_slab_atom_Å": 0.02, "wavenumbers_cm-1": "16 26 33 46 56 93 306 682 710 812 847 912 925 2191 2211", "structure_Å": "F1 0.00 0.00 2.95; Si2 1.37 -0.84 2.96; H3 2.39 -0.09 2.19; H4 1.09 -2.22 2.48; F5 1.85 -0.93 4.48"}, "doubts": ["Some of these results are doubtful; see the notes after them."], "notes_on_the_results": {"doubts": ["In DFT 3 of its 5 starts didn't stay whole, and the lowest of those became SiHF2* + H*, so this minimum may be a high and short-lived one, whose energy is no guide to how strongly the face binds it."]}, "run_times": ["a search for a fragment's poses with the learned potential PET-MAD (101 atoms): 701 s on 16 vCPUs (Intel Xeon).", "relaxations with a learned potential, and not DFT (101 atoms): 18 s on one shared H100.", "rev-vdW-DF2 relaxation of a slab, 6 runs (96 to 101 atoms): 55 to 1,257 s each on 16 vCPUs (AMD EPYC, Intel Xeon).", "rev-vdW-DF2 single point on a slab, with a search for lower electronic states, 3 runs (96 to 101 atoms): 29 to 274 s each on 16 vCPUs (AMD EPYC).", "r²SCAN+rVV10 single point on a slab, with a search for lower electronic states, 2 runs (96 to 101 atoms): 116 to 311 s each on 16 vCPUs (AMD EPYC, Intel Xeon).", "optB88-vdW single point on a slab, with a search for lower electronic states, 2 runs (96 to 101 atoms): 31 to 131 s each on 16 vCPUs (AMD EPYC, Intel Xeon).", "RPBE single point on a slab, with a search for lower electronic states, 2 runs (96 to 101 atoms): 21 to 31 s each on 16 vCPUs (AMD EPYC).", "rev-vdW-DF2 force constants of an adsorbate by finite differences in the DFT code (101 atoms): 545 s on 16 vCPUs (AMD EPYC)."]}